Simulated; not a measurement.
{"material": "amorphous Ge₁₅Sb₈Te₇₇", "family": "selector and phase-change alloys", "design": {"base": "Te", "second": "Sb", "second_percent": 8, "third": "Ge", "third_percent": 15, "fourth": null, "fourth_percent": 0}, "nominal_atomic_percent": {"Ge": 15.0, "Sb": 8.0, "Te": 77.0}, "method": "One cell of this glass, which learned potentials quenched from the melt and DFT then relaxed. One cell's values scatter about the glass's. The melts were cooled under a load, which was chosen to bring six trial glasses near their measured densities. So fast a quench leaves more disorder than a real glass has, and the composition may really crystallise or unmix. VASP then calculated the cells in r²SCAN+rVV10 at one k-point, without spin. A cell counts as relaxed if no force is over 0.15 eV/Å. A learned potential proposes how the ions follow a strain or a field, and directions in which it slides are pinned. That can leave one cell's modulus a fifth too high. The moduli are Voigt's averages, an upper bound. Neighbours are counted within 0.4 Å of the sum of their covalent radii but not across four-membered rings, and their means are over the atoms. The mean bond length averages each kind of bond's median. The formation energy is from the elements' crystals and molecules, whose runs had their own cutoff and k-meshes, with no correction. The electrons' responses are plain r²SCAN's. The spectrum is of independent electrons on a finer mesh, with the empty bands raised by HSE06's shift. Tauc's line is fitted where α is 100,000 to 400,000 per cm. The index is at 1550 nm, from that spectrum alone. The index leaves out the defects' absorption, below the Tauc gap or under 0.25 eV in r²SCAN. A nearly gapless cell's index can be a fifth from the others'.", "check_against_measurements": {"summary": "Against measurements on chalcogenide films and glasses, this method's mean error, and its root-mean-square error in a change, were: density 3% low and 4% (32 cases, and 1 with no value); Young's modulus 14% low and 20% (32 cases); index 7% high and 11% (18 cases); dielectric constant κ 4% high and 24% (8 cases, and 2 with no value); Tauc gap 22% low and 29% (27 cases). Over amorphous materials of all sorts, they were 1% high and 2% for 50 bond lengths, and 1% high and 13% for 53 coordination numbers. Between like materials the Tauc gap did no better than predicting no change. There were too few cases to judge dielectric constant κ. No formation energy or thermal conductivity was compared.", "properties": {"density": {"bar": "met", "least_change_taken_as_resolved": "10%"}, "Young's modulus": {"bar": "missed, with an error in a change of 20%, against a bar of 13% and 44% for predicting no change", "least_change_taken_as_resolved": "22%"}, "refractive index": {"bar": "missed, with an error in a change of 11%, against a bar of 3.5% and 22% for predicting no change", "least_change_taken_as_resolved": "13%"}, "mean bond length": {"bar": "missed, with an error in a change of 2.7% among films, against a bar of 2% and 22% for predicting no change", "least_change_taken_as_resolved": "4%"}, "mean coordination number": {"bar": "missed, with an error in a change of 13% (15% among films), against a bar of 10% and 69% for predicting no change", "least_change_taken_as_resolved": "17%"}}, "failed": {"Tauc gap, between like materials": "an error in a change of 29%, against a bar of 9% and 24% for predicting no change"}}, "doubts": ["Its gap in r²SCAN is under 0.25 eV on the spectrum's finer mesh, and defect levels often inflate such a cell's ε∞, which here is 23.0."], "atoms_in_the_cell": {"Ge": 15, "Sb": 8, "Te": 77}, "density_g_per_cm3": 5.605, "youngs_modulus_gpa": 21.376, "mean_coordination": 2.52, "mean_bond_length_angstrom": 2.769, "formation_energy_ev_per_atom": 0.069, "refractive_index": 4.823, "tauc_gap_ev": 0.356, "bulk_modulus_gpa": 17.463, "shear_modulus_gpa": 8.247, "electronic_dielectric_constant": 22.997, "hse06_gap_between_levels_at_gamma_ev": 0.499, "failures": [], "structure_from_the_learned_potential": {"cubic_cell_side_angstrom": 15.022, "positions_angstrom": {"Ge": [[4.258, 8.471, 2.005], [12.478, 10.129, 7.493], [10.469, 14.61, 2.151], [0.047, 11.143, 2.613], [6.001, 5.336, 2.024], [13.21, 14.197, 14.505], [7.836, 9.413, 1.917], [9.676, 2.998, 9.12], [6.227, 5.554, 9.419], [1.383, 14.515, 0.842], [2.784, 14.37, 5.67], [10.038, 6.039, 1.088], [0.974, 1.491, 8.004], [3.391, 4.189, 11.625], [13.034, 4.401, 6.577]], "Sb": [[13.947, 13.413, 8.659], [3.654, 14.343, 9.674], [5.558, 11.771, 7.0], [4.602, 12.168, 2.581], [8.977, 2.758, 2.66], [13.229, 6.386, 3.068], [11.492, 10.333, 2.885], [4.781, 10.033, 13.378]], "Te": [[12.755, 3.099, 4.293], [3.939, 0.038, 1.386], [9.56, 6.486, 12.018], [1.0, 11.038, 10.841], [4.691, 3.474, 0.393], [5.131, 13.81, 14.13], [9.47, 12.598, 11.588], [13.324, 12.03, 4.327], [7.699, 7.5, 3.831], [6.749, 5.99, 11.9], [10.0, 14.817, 13.336], [7.853, 4.497, 5.944], [10.061, 8.585, 0.542], [6.87, 11.978, 0.4], [8.731, 10.466, 6.295], [6.445, 9.495, 9.435], [14.68, 14.955, 6.385], [11.486, 1.792, 1.214], [0.979, 0.35, 10.354], [12.998, 10.252, 13.701], [3.361, 8.765, 6.691], [9.901, 1.863, 5.333], [6.712, 13.868, 8.561], [5.529, 13.858, 4.934], [8.993, 11.486, 3.766], [0.104, 12.29, 0.154], [12.771, 12.639, 12.248], [14.919, 10.183, 6.589], [4.223, 1.676, 11.947], [2.88, 12.203, 7.934], [3.366, 8.156, 11.778], [7.045, 7.345, 7.707], [1.477, 6.49, 15.008], [3.65, 5.173, 9.21], [10.97, 12.355, 0.854], [6.92, 1.7, 11.37], [6.713, 12.676, 11.11], [2.442, 1.546, 3.885], [0.796, 4.086, 11.788], [0.251, 4.009, 7.965], [0.698, 9.027, 12.666], [12.608, 0.505, 10.116], [13.617, 6.908, 6.01], [12.347, 5.133, 0.401], [7.065, 3.135, 8.453], [14.423, 8.669, 1.733], [12.553, 3.747, 11.569], [0.156, 4.4, 3.305], [4.021, 6.329, 5.555], [10.767, 4.994, 7.872], [11.429, 12.481, 7.604], [7.869, 0.136, 2.066], [5.42, 9.72, 3.989], [10.12, 0.441, 8.833], [12.702, 6.394, 12.511], [2.075, 11.919, 4.071], [0.696, 3.699, 14.526], [2.974, 10.246, 0.577], [2.862, 6.451, 3.014], [10.992, 8.483, 6.108], [9.231, 9.823, 9.779], [8.044, 4.608, 0.268], [12.546, 9.673, 10.051], [9.797, 3.327, 11.727], [7.74, 1.052, 14.205], [6.157, 3.334, 4.016], [1.206, 8.33, 8.367], [9.277, 9.22, 12.53], [3.976, 5.728, 13.797], [13.332, 7.06, 9.777], [0.106, 0.585, 2.815], [2.998, 12.362, 12.311], [11.001, 14.427, 4.689], [9.994, 5.816, 3.711], [0.546, 0.645, 13.703], [3.569, 1.357, 7.504], [6.094, 7.888, 0.228]]}}, "structure_relaxed_by_dft": {"cubic_cell_side_angstrom": 15.215, "positions_angstrom": {"Ge": [[4.439, 8.634, 1.948], [12.74, 10.213, 7.67], [10.199, 14.615, 2.324], [15.189, 11.367, 2.626], [6.213, 5.506, 1.986], [13.292, 14.402, 14.897], [8.034, 9.379, 1.907], [9.935, 3.061, 9.177], [6.426, 5.642, 9.578], [1.357, 14.718, 0.773], [2.732, 14.505, 5.648], [10.275, 5.923, 1.065], [0.948, 1.509, 7.999], [3.492, 4.272, 11.786], [13.31, 4.5, 6.503]], "Sb": [[14.051, 13.61, 8.781], [3.727, 14.607, 9.624], [5.542, 11.915, 6.988], [4.573, 12.342, 2.48], [9.034, 2.785, 2.752], [13.508, 6.59, 3.028], [11.684, 10.444, 3.113], [4.692, 10.39, 13.415]], "Te": [[12.945, 3.156, 4.225], [3.933, 0.166, 1.337], [9.764, 6.503, 12.282], [0.725, 11.398, 11.257], [4.678, 3.664, 0.372], [5.294, 14.2, 14.248], [9.353, 12.643, 11.683], [13.493, 12.266, 4.383], [7.979, 7.479, 3.882], [6.988, 5.909, 12.068], [9.932, 14.749, 13.639], [7.954, 4.65, 6.114], [10.342, 8.468, 0.635], [6.924, 12.411, 0.377], [8.962, 10.429, 6.527], [6.582, 9.528, 9.553], [14.632, 15.21, 6.508], [11.462, 1.48, 1.385], [1.104, 0.353, 10.368], [12.95, 10.627, 14.245], [3.495, 8.938, 7.014], [10.293, 2.046, 5.385], [6.903, 13.914, 8.452], [5.402, 14.009, 4.929], [9.203, 11.498, 3.979], [0.03, 12.415, 0.128], [12.556, 12.9, 12.639], [15.152, 10.263, 6.692], [4.343, 1.747, 11.874], [2.959, 12.336, 8.089], [3.263, 8.475, 11.895], [7.209, 7.396, 7.8], [1.506, 6.497, 15.058], [3.829, 5.334, 9.415], [10.922, 12.373, 1.045], [7.046, 1.599, 11.448], [6.672, 12.841, 11.028], [2.55, 1.491, 3.921], [0.899, 4.066, 11.88], [0.344, 4.057, 7.891], [0.716, 9.191, 12.861], [12.611, 0.338, 10.35], [13.941, 7.037, 5.923], [12.525, 4.905, 0.329], [7.268, 3.226, 8.532], [14.758, 8.874, 1.734], [12.791, 3.798, 11.743], [0.192, 4.563, 3.263], [4.25, 6.719, 5.516], [11.145, 5.061, 7.986], [11.601, 12.538, 7.711], [7.685, 0.277, 2.042], [5.605, 9.971, 3.86], [10.243, 0.458, 8.944], [12.937, 6.338, 12.893], [2.057, 11.928, 4.022], [0.697, 3.813, 14.657], [3.018, 10.322, 0.529], [2.981, 6.714, 3.064], [11.237, 8.588, 6.248], [9.331, 9.865, 10.056], [8.207, 4.567, 0.281], [12.863, 9.795, 10.243], [10.08, 3.288, 11.79], [7.693, 1.129, 14.329], [6.32, 3.503, 4.183], [1.193, 8.352, 8.453], [9.526, 9.235, 12.788], [4.12, 5.848, 13.995], [13.623, 7.178, 10.042], [0.166, 0.755, 2.738], [3.011, 12.652, 12.531], [10.246, 14.511, 4.956], [10.204, 5.758, 3.723], [0.208, 0.667, 13.911], [3.537, 1.36, 7.416], [6.302, 7.984, 0.208]]}}, "run_times": ["melt and quench on a learned NEP in LAMMPS, and an anneal on PET-MAD-S 1.6, 6 runs (100 atoms): 1,085 to 1,321 s each on 4 vCPUs (AMD EPYC).", "r²SCAN+rVV10 relaxation in VASP, 6 runs (100 atoms): 584 to 5,148 s each on 16 vCPUs (AMD EPYC, Intel Xeon).", "r²SCAN response to a field in VASP, with no result, 2 runs: 140 to 162 s each on 16 vCPUs (AMD EPYC).", "r²SCAN+rVV10 elastic constants in VASP, 5 runs (100 atoms): 693 to 1,786 s each on 16 vCPUs (AMD EPYC, Intel Xeon).", "HSE06 levels in VASP, 3 runs (100 atoms): 282 to 324 s each on 16 vCPUs (AMD EPYC).", "r²SCAN optical spectrum in VASP, 3 runs (100 atoms): 753 to 1,249 s each on 16 vCPUs (AMD EPYC, Intel Xeon).", "r²SCAN response to a field in VASP (100 atoms): 10,703 s on 16 vCPUs (AMD EPYC).", "r²SCAN+rVV10 force constants in VASP (100 atoms): 614 s on 16 vCPUs (Intel Xeon)."]}